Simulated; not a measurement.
{"material": "amorphous Hf₆₄Al₂₉Zr₇ oxide", "nominal_atomic_percent": {"Al": 10.16, "Hf": 22.42, "O": 64.97, "Zr": 2.45}, "how_its_cells_were_made": "The learned potential PET-MAD-S 1.6 cooled 6 melts of about 99 atoms (starting temperature 4000 to 4400 K) at 87 to 98 K/ps, with its pressure corrected to DFT's, to 45% of their starting temperature, and then to 300 K in a few ps. VASP, in r²SCAN+rVV10 without spin, then relaxed each glass's atoms and volume at 0 K. Springs kept the hot anions from pairing. So fast a quench leaves more disorder than a real glass has, and the composition may really crystallise or unmix.", "cell": "Number 1 of 6. One cell's values scatter about the glass's.", "atoms_in_the_cell": {"Al": 10, "Hf": 22, "O": 65, "Zr": 3}, "structure": {"method": "A learned potential's quench, last relaxed in r²SCAN+rVV10 by our DFT code.", "cubic_cell_side_angstrom": 10.537, "positions_angstrom": {"Al": [[10.45, 3.08, 3.59], [4.18, 6.64, 0.06], [8.82, 1.65, 8.02], [5.72, 3.55, 1.19], [7.03, 3.97, 8.77], [0.92, 0.2, 2.49], [1.85, 4.71, 9.19], [8.18, 3.39, 5.82], [2.37, 7.2, 2.31], [0.56, 3.11, 6.59]], "Hf": [[7.63, 2.02, 3.05], [2.28, 3.92, 1.53], [7.46, 6.65, 5.46], [1.76, 5.67, 4.74], [4.72, 4.89, 7.07], [9.69, 5.77, 7.91], [0.04, 8.4, 5.07], [8.54, 9.0, 7.69], [2.47, 7.36, 7.89], [2.42, 1.51, 4.71], [3.88, 9.12, 4.64], [4.85, 3.64, 4.24], [5.8, 6.59, 2.64], [4.36, 1.95, 9.33], [1.36, 0.08, 7.44], [4.02, 1.09, 1.97], [9.26, 3.88, 0.72], [1.24, 1.73, 10.0], [6.03, 1.29, 6.34], [0.17, 8.26, 10.16], [8.92, 0.28, 0.54], [6.85, 9.54, 3.58]], "O": [[4.04, 2.98, 0.85], [2.56, 0.63, 9.0], [6.85, 8.05, 6.85], [5.87, 6.16, 0.44], [5.64, 2.24, 2.61], [0.1, 1.37, 8.36], [8.49, 5.05, 6.34], [3.88, 8.02, 6.61], [2.65, 3.06, 9.2], [7.64, 6.09, 3.49], [8.45, 8.34, 4.36], [3.07, 2.9, 3.28], [2.36, 10.12, 5.7], [5.38, 9.93, 5.85], [0.6, 1.48, 3.75], [7.34, 0.65, 4.59], [0.64, 4.4, 7.73], [7.79, 0.29, 7.34], [3.99, 7.4, 1.67], [3.41, 4.67, 5.36], [9.07, 7.34, 9.09], [4.59, 0.53, 0.25], [0.88, 6.42, 9.13], [6.84, 8.77, 9.28], [5.17, 0.49, 8.09], [1.95, 1.71, 1.37], [10.52, 6.59, 3.98], [8.83, 3.25, 4.12], [5.62, 7.84, 4.21], [1.3, 7.01, 6.24], [1.0, 7.6, 1.32], [6.0, 3.18, 9.95], [2.61, 10.52, 3.18], [0.8, 3.87, 4.97], [9.28, 7.35, 6.54], [8.92, 5.95, 1.03], [9.43, 9.82, 9.3], [4.98, 10.08, 3.13], [1.83, 1.94, 6.54], [9.07, 8.58, 0.87], [0.23, 4.07, 2.21], [2.89, 5.38, 0.13], [0.07, 9.35, 3.32], [7.03, 8.02, 1.92], [0.4, 10.45, 0.73], [2.35, 5.5, 2.82], [9.52, 2.42, 6.48], [8.72, 1.92, 9.87], [3.08, 5.45, 8.04], [4.39, 1.72, 5.07], [8.64, 4.6, 9.27], [7.46, 3.62, 1.58], [9.38, 1.92, 1.82], [1.4, 8.9, 8.62], [5.8, 5.38, 5.37], [5.14, 4.7, 2.54], [0.71, 3.75, 10.39], [4.85, 2.97, 7.4], [7.54, 0.16, 2.02], [2.49, 7.72, 4.02], [4.07, 7.76, 9.21], [10.24, 9.72, 6.58], [6.22, 5.43, 8.22], [7.41, 2.78, 7.51], [6.61, 2.96, 5.05]], "Zr": [[9.23, 7.26, 2.56], [5.31, 8.99, 7.83], [7.49, 7.36, 10.5]]}}, "density": {"method": "The volume that VASP's r²SCAN+rVV10 gave after the learned potential's quench.", "known_error": "It was 4% from the measured density (root mean square) in 45 oxide glasses and dense films.", "g_per_cm3": 7.82}, "thermal_conductivity": {"method": "Calculated by the harmonic theory of Allen and Feldman, in r²SCAN+rVV10 without spin, by our plane-wave PAW DFT code. That relaxed the cell's atoms again at its volume, to 0.003 eV/Å, and found its force constants by perturbation theory, at 500 eV and Γ. They were interpolated to 4×4×4 wavevectors, with the long-ranged forces of the Born charges. A mode's diffusivity sums its couplings to the others by the heat flux, and we gave that sum's delta function a Gaussian's standard deviation of 1.3 meV, which is four spacings of the lower half of the modes. The modes have Bose–Einstein statistics, and the structure is frozen at every temperature. Anharmonicity, the long free paths of sound waves, any electrons' heat and a film's interfaces are left out.", "known_error": "It usually reads low, and it failed its check on films. For about 55 bulk oxide glasses at room temperature, it gave a median 0.8 of the measured value, and 0.65 to 1.1 for eight in ten. About a quarter of those were measured as diffusivities, which we multiplied by our own heat capacities. For 19 oxide and nitride films the median was 0.8 too, but that range was 0.5 to 1.6, and it predicted the changes between one laboratory's films no better than assuming none. In–Zn and In–Ga–Zn oxides read 0.45 to 0.75, and no oxide of Hf or Zr could be checked. Other temperatures are nearly unchecked, and the cold values can be much lower still, as Si₃N₄'s was at 100 K.", "at_300_k_w_per_m_k": 0.913, "along_x_y_and_z_at_300_k_w_per_m_k": [0.858, 0.87, 1.01], "by_temperature_w_per_m_k": {"100 K": 0.408, "150 K": 0.588, "200 K": 0.73, "250 K": 0.836, "300 K": 0.913, "400 K": 1.01, "500 K": 1.07, "600 K": 1.1}}, "dielectric_response": {"method": "Perturbation theory in r²SCAN+rVV10 by our DFT code, on a shifted 2×2×2 mesh, with the ions' part from the harmonic modes at Γ. One soft mode can dominate that part in a cell.", "known_error": "These weren't themselves checked against measurements. In 356 oxide cells both constants were a median 2% above those of a method in VASP, whose static constant erred by about 25% against measured oxides. That one was 1.6 to 1.8 times too high for five of nine films with much La or Zr, and only 0.4 to 0.6 of the four highest measured constants, those of Nb₂O₅, SrTa₂O₆, LaLuO₃ and a bismuth borate.", "electronic_dielectric_constant": 4.08, "static_dielectric_constant": 18.4, "mean_born_charges_e": {"Al": 3.04, "Hf": 4.88, "O": -2.35, "Zr": 4.97}}, "run_times": ["r²SCAN+rVV10 relaxation, perturbation theory with a field and Allen–Feldman sums in our DFT code (100 atoms): 699 s on 16 vCPUs (AMD EPYC)."]}